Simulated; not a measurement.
{"formula": "SrGaGeH", "space_group": "P3m1", "property": "second-order optical susceptibility", "method": {"name": "r²SCAN perturbation theory to third order, for the electrons at low frequency with the ions held", "program": "The DFT code, with our own scripts for the figures over directions", "known_error": "In our tests on CdTe, ZnGeP₂, GaAs and ZnO, whose gaps in r²SCAN are under 1.5 eV, the largest entries were 1.2, 1.2, 1.35 and 3.2 times those measured with infrared light (ZnO's by Zu et al., arXiv:2304.14532), and a smaller entry was far rougher."}, "notes": ["The response has local fields but no excitons, and keeps r²SCAN's own gap, which is about 0.9 eV on its k-mesh, though a mesh can miss the band edges.", "d is half of χ⁽²⁾, in Voigt's notation with x along a and z along c. Symmetry, and Kleinman's at low frequency, gives the entries that aren't listed, and all change sign in the inverted crystal.", "A powder's d is Kurtz and Perry's root mean square over orientations, which ignores phase matching. The largest d is a size, without its sign."], "values": {"powder_d_pm_per_V": 67.1, "largest_d_with_pump_and_harmonic_polarised_alike_pm_per_V": 87.7, "light_polarised_for_that_d": "along c", "d_pm_per_V": {"d33": 87.7, "d22": 41.8, "d31": 38.7}, "refractive_indices_for_light_polarised": {"across c": 3.888, "along c": 3.161}, "miller_ratio_pm_per_V": 0.035}, "structure": {"cell": {"a": 4.212, "c": 4.993}, "sites": [["Sr", "1a", 0, 0, 0], ["Ga", "1b", "1/3", "2/3", 0.4447], ["Ge", "1c", "2/3", "1/3", 0.562], ["H", "1b", "1/3", "2/3", 0.0981]], "relaxed_in": "r²SCAN", "starting_structure": "a calculated one from the Materials Project"}, "ground_state": {"method": "r²SCAN", "program": "dft", "energy_above_hull_meV_per_atom": 0, "magnetic_order": "none"}, "notes_on_the_results": {"notes": ["Miller's ratio is the powder's d over the cube of the mean linear susceptibility. The run bounds its own numerical error at 0.22 pm/V in an entry of d.", "The remaining notes are on the crystal's structure and ground state.", "At its size, the gap in r²SCAN is typically 20 to 40% too narrow, by our tests, and can be under half the real one."]}, "run_times": {"this_property": ["r²SCAN DFPT Raman tensors and χ⁽²⁾ with their ground state (4 atoms, 180 k-points, 1,859-point k-mesh for the density and further k-points of its own for the field's response): 5.9 min on 16 vCPUs (Intel Xeon)."]}}